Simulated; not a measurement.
{"formula": "SrLaRh2N2", "space_group": "P-4m2", "property": "orbital make-up of the electronic states", "method": {"name": "r²SCAN, with Löwdin's projections of the states", "program": "our DFT code", "known_error": "In our tests on 61 crystals, our DFT code and VASP agreed within 0.05 eV on a centre and 1 point on a share nine times in ten, but another choice of orbitals often changes a share by 10 to 60% of itself, and typically moves a centre by 0.1 eV, or by 0.3 for an early metal's d and 0.7 for a metal's p."}, "notes": ["Our DFT code projects the states on free atoms' orbitals, made orthogonal by Löwdin's method, and our own script averages over energy, so counts and shares are approximate.", "A shell's centre is the mean energy of the middle 80% of its filled states, over all its element's atoms, and its marks are the means around their 10% and 90% points. Its count includes its share of the bonds, so a formally empty shell has one too.", "What a shell has below the lowest energy that is counted, as in the 2s bands of N, O and F, is left out, so its count can be short.", "Energies are from the Fermi level, and states are counted down to −12 eV. A shell may have gaps between its marks, so its centre is a mean and needn't be a level. Weight in a distant band can pull a mark far out, and the centre too.", "Densities of states are of both spins, and are converged to about 5%, except beside narrow peaks and in dips. Those at the Fermi level are averaged over about 0.1 eV, so beside a steep edge they take in its tail.", "The rest of the states lies in shells that aren't named, such as most elements' outer s, or in no orbital, as between the atoms. Most metals' empty p shells aren't projected on, so their neighbours' counts and shares take in part of that weight.", "The empty d shell of Sr is projected on for the shares, and not for the counts.", "The d shells of Sr and La are wide enough to take in part of the neighbours' states, so their weight in the filled states and at the Fermi level can be too high.", "The f shell of La is empty in the free atom, so its count is mixed in from other states, and its weight in the filled states and at the Fermi level depends much on the projection."], "values": {"filled_shells": {"La 5d": {"electrons_per_atom": 1.7, "centre_eV": -2.77, "lower_mark_eV": -5.2, "upper_mark_eV": -0.7}, "La 4f": {"electrons_per_atom": 0.2, "centre_eV": -2.12, "lower_mark_eV": -4.9, "upper_mark_eV": -0.5}, "Rh 4d": {"electrons_per_atom": 8.0, "centre_eV": -2.5, "lower_mark_eV": -5.4, "upper_mark_eV": -0.9}, "N 2p": {"electrons_per_atom": 4.1, "centre_eV": -4.36, "lower_mark_eV": -6.5, "upper_mark_eV": -1.5}}, "states_at_the_fermi_level_per_eV_per_atom": 0.32, "mean_states_per_eV_per_atom_in_ranges_from_the_fermi_level": {"−1.5 to 0 eV": 0.57, "−0.3 to 0 eV": 0.34, "0 to 0.3 eV": 0.33, "0 to 1.5 eV": 0.39}, "shares_at_the_fermi_level_percent": {"Rh 4d": 51, "N 2p": 24, "La 5d": 10, "Sr 4d": 8, "La 4f": 2, "the rest": 5}, "states_at_the_fermi_level_per_eV_per_atom_of_its_element": {"Sr 4d": 0.15, "La 5d": 0.19, "La 4f": 0.045, "Rh 4d": 0.49, "N 2p": 0.24}}, "structure": {"cell": {"a": 3.802, "c": 7.57}, "sites": [["Sr", "1a", 0, 0, 0], ["La", "1d", 0, 0, 0.5], ["Rh", "2f", 0.5, 0.5, 0.2612], ["N", "2g", 0, 0.5, 0.2589]], "relaxed_in": "r²SCAN", "starting_structure": "a calculated one from the Open Quantum Materials Database"}, "ground_state": {"method": "r²SCAN", "program": "our DFT code", "energy_above_hull_meV_per_atom": 0, "magnetic_order": "none"}, "notes_on_the_results": {"notes": ["Within 1.5 eV of the Fermi level the density of states, per eV and atom and averaged over about 0.1 eV, is highest (0.77) at −1.05 eV. Within 1.5 eV of the Fermi level it is lowest (0.31) at +1.30 eV."]}, "run_times": {"this_property": ["Our DFT code, r²SCAN single point with density of states, 2 runs (6 atoms, 405 k-points, 2,601-point k-mesh for the density of states): 51 to 54 s each on 4 vCPUs (AMD EPYC).", "Of these, the runs added for the analysis of the shells (methods run: r²SCAN) used 3.4 vCPU-minutes.", "Of these, the runs added for the analysis of the Fermi level (methods run: r²SCAN) used 3.6 vCPU-minutes.", "A calculation may also rest on runs that weren't added for it."]}}